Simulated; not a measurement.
{"formula": "La2Mg6Ga3", "space_group": "P-62m", "property": "electric field gradients and quadrupole couplings", "method": {"name": "r²SCAN", "program": "dft", "known_error": "In our tests on 74 crystals, 83 quadrupole couplings of various elements lay typically 10% from the measured ones, and within 25% four times in five, though small ones can be far off."}, "notes": ["The gradients are for atoms at rest. Vzz is the tensor's principal value of largest size. A coupling is the size of eQVzz/h, for the isotope's tabulated quadrupole moment Q (Stone, IAEA, INDC(NDS)-0833, 2021). A site's number counts its element's sites in the structure's order."], "caution": "Some of these results are doubtful; see the notes after them.", "structure": {"cell": {"a": 8.278, "c": 4.511}, "sites": [["La", "2c", "1/3", "2/3", 0], ["Mg", "3f", 0.209, 0, 0], ["Mg", "3g", 0.7118, 0, 0.5], ["Ga", "3g", 0.385, 0, 0.5]], "relaxed_in": "r²SCAN", "starting_structure": "a calculated one from the Alexandria database"}, "values": {"sites": {"La": {"Vzz_1e21_V_per_m2": -4.12, "asymmetry": 0.0, "isotope": "139La", "quadrupole_coupling_size_MHz": 20.5, "highest_NQR_line_MHz": 4.4}, "Mg1": {"Vzz_1e21_V_per_m2": -0.89, "asymmetry": 0.66, "isotope": "25Mg", "quadrupole_coupling_size_MHz": 4.27, "highest_NQR_line_MHz": 1.19}, "Mg2": {"Vzz_1e21_V_per_m2": -1.1, "asymmetry": 0.22, "isotope": "25Mg", "quadrupole_coupling_size_MHz": 5.29, "highest_NQR_line_MHz": 1.57}, "Ga": {"Vzz_1e21_V_per_m2": -3.93, "asymmetry": 0.51, "Vzz_axis": "along c", "isotope": "69Ga", "quadrupole_coupling_size_MHz": 16.3, "highest_NQR_line_MHz": 8.48}}}, "ground_state": {"method": "r²SCAN", "program": "dft", "energy_above_hull_meV_per_atom": 76, "magnetic_order": "none"}, "notes_on_the_results": {"notes": ["By Löwdin's projections, Ga's p orbital along the axis of Vzz holds 1.14 electrons, and the two across it 1.09 each on average. These counts move charge from anions to cations, so they compare only between sites with like neighbours, and to about 0.03 electron. In our tests an imbalance of under 0.2 electron followed the gradient poorly.", "At La, Mg1 and Mg2, a coarser mesh of k-points may change the gradient by up to a quarter, or by 0.04 × 10²¹ V/m² where it is small."]}, "run_times": {"this_property": ["r²SCAN single point with electric field gradients (11 atoms, 896 k-points): 11 s on 16 vCPUs (AMD EPYC).", "r²SCAN single point with electric field gradients (11 atoms, 396 k-points): 43 s on 4 vCPUs (Intel Xeon).", "r²SCAN single point (11 atoms, 396 k-points): 47 s on 4 vCPUs (Intel Xeon).", "Together these used 8.9 vCPU-minutes."]}}